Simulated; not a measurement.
{"formula": "Ni7IrZn4", "space_group": "P-1", "property": "plasma frequency and Fermi velocity", "method": {"name": "r²SCAN", "program": "The DFT code and BoltzTraP2 26.3.1", "known_error": "In our tests on 28 metals, its plasma frequencies missed the measured ones by 13% in the median and were mostly too high, most of all in the magnets Fe and FeSn, at 1.7 and 2.6 times the measured."}, "notes": ["BoltzTraP2 interpolated the bands from 6410 irreducible k-points. The sums over the Fermi surface are at 300 K, without spin–orbit coupling. The plasma frequency is Drude's, unscreened. All electrons are taken to have one mean free path λ, which isn't calculated. Correlations that make electrons heavier are left out."], "structure": {"cell": {"a": 4.417, "b": 5.037, "c": 6.659, "alpha": 79.7, "beta": 72.03, "gamma": 89.91}, "sites": [["Ni", "1a", 0, 0, 0], ["Ni", "2i", 0.1677, 0.4192, 0.3345], ["Ni", "2i", 0.3313, 0.8319, 0.6663], ["Ni", "2i", 0.497, 0.7465, 0.9976], ["Ir", "1c", 0, 0.5, 0], ["Zn", "2i", 0.1746, 0.9268, 0.3284], ["Zn", "2i", 0.3339, 0.3295, 0.6659]], "relaxed_in": "r²SCAN", "starting_structure": "a calculated one from the Alexandria database"}, "values": {"plasma_frequency_eV": 2.98, "rms_fermi_velocity_1e5_m_per_s": 2.28, "resistivity_times_mean_free_path_1e-16_ohm_m2": 13.9, "lowest_plasma_frequency_eV": 2.65, "highest_plasma_frequency_eV": 3.33, "resistivity_times_mean_free_path_along_best_axis_1e-16_ohm_m2": 11.7, "resistivity_times_mean_free_path_along_worst_axis_1e-16_ohm_m2": 17.1}, "ground_state": {"method": "r²SCAN", "program": "dft", "energy_above_hull_meV_per_atom": 39, "magnetic_order": "none"}, "notes_on_the_results": {"notes": ["The plasma frequency is 3.33 eV at 14° from the normal to the ac plane, 2.94 at 17° from [10−1] and 2.65 at 14° from [101], with a root mean square of 2.98. On their own k-mesh, these sums have 0.75 states per eV and atom at the Fermi level.", "The resistivity times λ is 11.7 × 10⁻¹⁶ Ω m² at 19° from the normal to the ac plane, 13.9 at 17° from [1−1−1] and 17.1 at 14° from [101], with a harmonic mean of 13.9."]}, "run_times": {"this_property": ["r²SCAN single point with band energies, 24 runs (12 atoms, 320 k-points): from 17 s to 53 s (both of those: bands at 493 k-points) on 16 vCPUs, summing to 13 min.", "BoltzTraP2, band interpolation and Boltzmann transport, 3 runs (12 atoms): from 4 s (8 bands, 272 irreducible k-points) to 22 s (9 bands, 2,042 irreducible k-points) on 4 vCPUs (AMD EPYC), summing to 34 s.", "BoltzTraP2, band interpolation and Boltzmann transport (12 atoms, 9 bands, 6,410 irreducible k-points): 1.7 min on 32 vCPUs (AMD EPYC).", "Together these used 4.3 vCPU-hours."]}}